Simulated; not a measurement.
{"formula": "CaNi4Sn12", "space_group": "Im-3", "property": "electric field gradients and quadrupole couplings", "method": {"name": "r²SCAN", "program": "dft", "known_error": "In our tests on 74 crystals, 83 quadrupole couplings of various elements lay typically 10% from the measured ones, and within 25% four times in five, though small ones can be far off."}, "notes": ["Spin–orbit coupling is left out, which can move the gradients at and beside Sn. In our tests it moved some heavy elements' by next to nothing, and Bi's in Bi₂Se₃ by over half.", "The remaining notes are on the crystal's structure and ground state.", "r²SCAN puts grey tin, the reference for Sn, about 0.1 eV per atom too far below white tin, the metal (against the real difference in Mehl et al., arXiv:2010.07168). So a metal's formation energy can be about 0.1 eV too high for each Sn atom, as our fit to measured intermetallics also finds, with a wide scatter. That changes its energy above the hull only where elemental Sn is a competing phase."], "caution": "Some of these results are doubtful; see the notes after them.", "structure": {"cell": {"a": 9.181}, "sites": [["Ca", "2a", 0, 0, 0], ["Ni", "8c", 0.25, 0.25, 0.25], ["Sn", "24g", 0, 0.1671, 0.3363]], "relaxed_in": "r²SCAN", "starting_structure": "a calculated one from the Alexandria database"}, "values": {"sites": null}, "ground_state": {"method": "r²SCAN", "program": "dft", "energy_above_hull_meV_per_atom": 51, "magnetic_order": "none"}, "notes_on_the_results": {"notes": ["The gradients are for atoms at rest. Vzz is the tensor's principal value of largest size, in 10²¹ V/m², and η its asymmetry. C_Q is the size of eQVzz/h, for ⁶¹Ni, which has spin 3/2 and Q = +162 mb (Stone, IAEA, INDC(NDS)-0833, 2021). None is given as a value, since a gradient at Ni didn't settle.", "The gradient at Ni didn't settle, since its Vzz of about +0.18 changes by 0.05 on a coarser mesh of k-points.", "Vzz at other sites: Ca 0 by symmetry, Sn −14.0.", "At another element's site that isn't called unsure, a coarser mesh of k-points may change the gradient by up to a quarter, or by 0.04 × 10²¹ V/m² where it is small."]}, "run_times": {"this_property": ["r²SCAN single point with electric field gradients (17 atoms, 8×8×8 k-mesh): 21 s on 16 vCPUs (Intel Xeon).", "r²SCAN single point with electric field gradients (17 atoms, 256 k-points): 19 s on 4 vCPUs (AMD EPYC).", "Together these used 6.9 vCPU-minutes."]}}